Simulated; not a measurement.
{"formula": "Sc4Ga3Sn", "space_group": "Imm2", "property": "optical response and colour of a metal", "method": {"name": "r²SCAN", "program": "dft", "known_error": "In our tests on 21 metals, its reflectance near 633 nm missed the measured one by 4 percentage points in the median, but by 19 to 28 in copper, TiN and AuAl₂, and in an earlier test by 38 in VN."}, "notes": ["The spectrum is that of independent particles, without local fields or spin–orbit coupling. The free electrons' damping isn't calculated, but taken as 0.1 eV. The transitions between bands are smeared by 0.1 eV, and their lifetimes, which would smooth peaks and dips, are left out.", "A reflectance is a flat surface's at normal incidence, and the colour is that of its mirror reflection in daylight. They and ε are means over polarisations. The film is free-standing and has that mean ε, and the sunlight is AM1.5G. The sphere is far smaller than the wavelength, and a value for a range is a mean over photon energy.", "The lowest plasmon is taken as the first energy at which ε₁ rises through zero with an ε₂ under 2, or under 5 if that zero is sharp. The strongest peak of energy loss can lie far higher. Over 8 eV ε₁ often grazes zero, so the plasmon can be many eV wide, and another zero could have counted. Its energy hasn't been tested against measurement."], "structure": {"cell": {"a": 4.021, "b": 4.037, "c": 20.592}, "sites": [["Sc", "2a", 0, 0, 0], ["Sc", "2a", 0, 0, 0.3907], ["Sc", "2b", 0, 0.5, 0.1451], ["Sc", "2b", 0, 0.5, 0.759], ["Ga", "2a", 0, 0, 0.5262], ["Ga", "2a", 0, 0, 0.8627], ["Ga", "2b", 0, 0.5, 0.2836], ["Sn", "2b", 0, 0.5, 0.6149]], "relaxed_in": "r²SCAN", "starting_structure": "a calculated one, made by putting other elements into a structure from the Materials Project or the Crystallography Open Database and relaxing it with the learned potential PET-OMat"}, "values": {"unscreened_plasma_energy_of_free_electrons_eV": 2.74, "least_unscreened_plasma_energy_over_polarisations_eV": 2.31, "polarisation_of_plasmon_and_onset": "along b", "lowest_plasmon_eV": 14.16, "interband_onset_eV": null, "reflectance_percent": {"450 nm": 41, "550 nm": 44, "633 nm": 52, "650 nm": 52}, "permittivity_at_633_nm": {"ε1": -0.68, "ε2": 16}, "interband_ε2": {"0.5 eV": 38, "0.75 eV": 24, "1 eV": 20, "1.25 eV": 24, "1.5 eV": 25, "2 eV": 16, "3 eV": 11, "5 eV": 11}, "plasmonic_quality_−ε1/ε2_at_633_nm": 0.04, "colour_CIELAB": {"L*": 73, "a*": 5, "b*": 6, "C*": 8}, "sunlight_absorbed_by_an_opaque_piece_percent": 49, "daylight_through_a_10_nm_film_percent": 34, "width_of_hyperbolic_range_eV": 0.0, "absorption_of_a_small_sphere_in_water_um2_per_um3": {"400 to 700 nm": 18, "700 to 1350 nm": 5.6}, "mean_interband_ε2_from_800_to_2500_nm": 25}, "ground_state": {"method": "r²SCAN", "program": "dft", "energy_above_hull_meV_per_atom": 28, "magnetic_order": "none"}, "notes_on_the_results": {"notes": ["The free electrons' plasma energy is 2.74 eV (2.5 along a, 3.3 along b and 2.3 along c). The plasmon is given for light polarised along b, where the crystal conducts best. That polarisation's ε₁ first rises through zero at 0.94 eV, but with an ε₂ of 19 that is too damped to count as a plasmon. The lowest zero that is sharp, or has little loss, is the plasmon at 14.16 eV.", "Up to 8 eV, the mean ε₂ of the transitions between bands has a local peak of 13 at 4.6 eV. For light polarised along b, the ε₂ of the transitions between bands is already over 1 at 0.3 eV, the lowest energy that is looked at, so no onset is given. A clear window, in which it stays under 1 just above the plasmon, is looked for only where the plasmon lies under 5 eV.", "At 633 nm, by axis, ε is 2.8 + 16i along a, 0.35 + 17i along b and −5.2 + 15i along c. Depending on the polarisation, it reflects 48% along a, 51% along b and 57% along c, a contrast of 9 points.", "The absorption of a small sphere of it in water has no strong, clear peak between 0.5 and 5 eV, but rises to 47 μm² per μm³ by 5 eV. The sphere's plasmon needs ε₁ near −3.5 and a small ε₂.", "From 1.53 eV to 2.35 eV, ε₁ is negative for one polarisation and positive for another, and that is the widest of several such stretches. But to count as hyperbolic it has to be larger in size than ε₂ in both, and no such range is 0.05 eV wide. Within that stretch it comes nearest at 1.72 eV, where ε is 4.3 + 17i along a, 2.1 + 20i along b and −9.5 + 25i along c."]}, "run_times": {"this_property": ["r²SCAN single point with independent-particle optics (8 atoms, 432 k-points, 108-point k-mesh for the optics, 118 bands, k·p interpolation between the k-points): 1.9 min on 4 vCPUs (AMD EPYC)."]}}